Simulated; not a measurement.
{"material": "Rh₃Se₈ on α-Ga₂O₃(0001)", "family": "contacts to zinc oxide and gallium oxide", "design": {"semiconductor": "alpha-Ga2O3", "face": "(0001)", "contact": "Rh3Se8"}, "name": "Rh₃Se₈ on α-Ga₂O₃(0001)", "semiconductor": "alpha-Ga2O3", "semiconductor_face": "(0001)", "contact": "Rh3Se8", "contact_structure": "relaxed from COD 9008145", "contact_space_group": "R-3", "spin": "none, so any magnetic order is left out", "terminating_element": null, "segregated_element": null, "method": "Periodic cells of alternating semiconductor and contact, each with two interfaces and its own orientation of the contact, which takes the strain. The learned potential PET-MAD chose each cell's endings and arrangement. Our DFT code then relaxed all but the semiconductor's middle in r²SCAN (PAW, 480 eV). A barrier joins r²SCAN's Fermi level to the bulk's HSE06 band edges through the electrostatic potential in that middle, with spin–orbit coupling in the valence edge. It and the interface energy are means of the cell's two interfaces. The interface energy is against the bulk semiconductor and the strained contact, whose strain energy is the learned potential's, at the chemical potentials given, which are in the middle of any range that is left free, and against the pure element for any added atoms. That with no reservoir has each cell at the potentials that favour it least, of those that the two crystals allow. A relaxation has settled once its forces are under 0.12 eV/Å and the next step promises under 0.03 eV, or once they are under 0.35 eV/Å and two steps have gained under 0.03 eV.", "check_against_measurements": {"summary": "This method failed its comparison with measurements on such contacts. Against published electron barriers of 28 contacts on ZnO and β-Ga₂O₃, it was 0.57 eV off (root mean square), and 0.28 eV too low on average. The difference between two contacts was 0.75 eV off, which is worse than the 0.25 eV of predicting none, as it makes barriers vary with the metal far more than measured ones do. Compounds and interface energies are unchecked. That comparison came before the search was made to favour stoichiometric faces, and a rerun of most of its cases was still worse than predicting none. The calculated gaps of ZnO and β-Ga₂O₃ are only 2.50 and 4.19 eV, against a measured 3.35 (as quoted in Allen's thesis, University of Canterbury, 2008) and 4.88 (as quoted by Mock et al., Physical Review B 96, 245205, 2017), so hole barriers are probably too low. So these values are this method's, and aren't known to be a real contact's.", "properties": {}}, "notes": ["every interface is clean and at 0 K; the search lets the outer 3 to 4 Å of each crystal mix, which for a reactive metal can take up most or all of the contact, as that may be only 11 Å thick", "the search is short and can miss the lowest arrangement, and the barriers have no image lowering or band bending", "the k-mesh is shifted to leave out the zone's centre, so states at a band's very edge aren't sampled; a negative barrier means that the Fermi level lies in the band, and its size is rough", "VASP supplied the band edges' small steps from the k-mesh to the true extrema, and the spin–orbit shift", "in choosing the cells, any more or less O than a stoichiometric face has was priced at whichever end of the semiconductor's range of chemical potentials favours it least"], "caution": "Some of these results are doubtful; see the notes after them.", "electron_barrier_eV": 2.93, "hole_barrier_eV": 1.7, "hse06_band_gap_eV": 4.62, "interface_energy_J_per_m2": 1.44, "interface_energy_with_no_reservoir_J_per_m2": 1.57, "values_are": "means over the cells", "cells_without_a_result": 0, "barrier_standard_error_eV": 0.43, "barrier_standard_error_is": "from the difference between a cell's two interfaces", "chemical_potentials_against_the_elements_eV": {"Ga": -2.59, "O": -1.72, "Rh": -0.84, "Se": -0.31}, "cells": [{"contact_face": "(02-21)", "contact_strains_percent": [2.4, 0.8], "area_angstrom2": 64.5, "formula": "Ga60O90Rh10Se28", "electron_barrier_eV": 2.33, "hole_barrier_eV": 2.3, "interface_energy_J_per_m2": 1.27, "rough_electron_barriers_at_the_semiconductors_upper_and_lower_faces_from_the_field_in_its_middle_eV": [1.2, 3.46], "k_mesh": [4, 4, 1], "largest_force_eV_per_angstrom": 0.03, "relaxation_settled": true, "thickest_mixed_layer_angstrom": 0.0, "contact_atoms": 38, "contact_atoms_over_3.6_angstrom_from_the_semiconductors": 28, "structure_from_the_learned_potential": {"lattice_angstrom": [[0.0, 8.633, 0.0], [-7.476, -4.317, 0.0], [0.909, 4.435, 36.3]], "species": ["Se", "Rh", "Rh", "Rh", "Se", "Se", "Se", "Se", "Se", "Se", "Ga", "Ga", "Ga", "O", "O", "O", "O", "O", "O", "O", "O", "O", "Ga", "Ga", "Ga", "Ga", "Ga", "Ga", "O", "O", "O", "O", "O", "O", "O", "O", "O", "Ga", "Ga", "Ga", "Ga", "Ga", "Ga", "O", "O", "O", "O", "O", "O", "O", "O", "O", "Ga", "Ga", "Ga", "Ga", "Ga", "Ga", "O", "O", "O", "O", "O", "O", "O", "O", "O", "Ga", "Ga", "Ga", "Ga", "Ga", "Ga", "O", "O", "O", "O", "O", "O", "O", "O", "O", "Ga", "Ga", "Ga", "Ga", "Ga", "Ga", "O", "O", "O", "O", "O", "O", "O", "O", "O", "Ga", "Ga", "Ga", "Ga", "Ga", "Ga", "O", "O", "O", "O", "O", "O", "O", "O", "O", "Ga", "Ga", "Ga", "Ga", "Ga", "Ga", "O", "O", "O", "O", "O", "O", "O", "O", "O", "Ga", "Ga", "Ga", "Ga", "Ga", "Ga", "O", "O", "O", "O", "O", "O", "O", "O", "O", "Ga", "Ga", "Ga", "Ga", "Ga", "Ga", "O", "O", "O", "O", "O", "O", "O", "O", "O", "Ga", "Ga", "Ga", "Rh", "Se", "Se", "Se", "Se", "Se", "Se", "Rh", "Rh", "Rh", "Se", "Se", "Se", "Se", "Se", "Se", "Se", "Se", "Rh", "Rh", "Rh", "Se", "Se", "Se", "Se", "Se", "Se", "Se"], "cartesian_positions_angstrom": [[-5.342, 5.41, -16.551], [-4.114, -1.152, -16.018], [-0.336, 5.392, -15.976], [-0.31, 0.976, -15.949], [-2.37, 0.195, -14.789], [-2.247, 6.441, -14.639], [-0.239, 3.218, -14.627], [-6.202, 1.986, -14.355], [-6.537, 4.272, -14.029], [-5.443, -1.258, -13.942], [-7.456, 4.324, -11.644], [-5.009, 0.001, -11.588], [-2.495, 4.317, -11.318], [-4.268, 4.266, -11.24], [-1.562, 2.81, -11.233], [-4.163, 1.544, -11.24], [-1.734, -0.064, -11.234], [-1.654, 5.877, -11.224], [-4.047, -1.478, -11.196], [-6.656, -2.75, -11.187], [-6.756, -0.059, -11.181], [-6.545, 2.84, -11.152], [-2.495, 1.416, -10.352], [-4.992, -2.866, -10.319], [-7.47, 1.449, -10.308], [-2.481, -1.424, -9.988], [-4.992, 2.874, -9.98], [-7.475, -1.448, -9.967], [-3.272, 2.777, -8.997], [-3.432, 5.76, -8.986], [-0.774, 4.41, -8.969], [-3.242, 0.11, -8.97], [-0.963, 1.452, -8.961], [-5.729, 4.424, -8.948], [-0.786, 7.072, -8.947], [-5.938, 1.45, -8.946], [-5.76, -1.556, -8.945], [-7.474, 4.315, -8.144], [-4.979, 0.0, -8.136], [-2.498, 4.316, -8.111], [-2.484, 1.434, -7.569], [-4.991, -2.878, -7.556], [-7.475, 1.441, -7.549], [-4.213, 1.306, -6.714], [-1.747, 3.0, -6.71], [-4.231, -1.315, -6.713], [-4.003, 4.328, -6.707], [-1.509, 0.007, -6.708], [-6.715, -3.012, -6.703], [-6.498, 0.008, -6.704], [-6.724, 3.004, -6.706], [-1.725, 5.619, -6.699], [-0.002, 2.877, -5.912], [-2.49, -1.436, -5.912], [-4.982, 2.875, -5.914], [-4.984, -0.001, -5.302], [-7.475, -4.316, -5.304], [-2.493, 4.318, -5.292], [-3.249, -0.131, -4.47], [-0.755, 1.57, -4.469], [-3.473, 2.879, -4.47], [-5.739, 4.185, -4.469], [-3.247, 5.886, -4.468], [-5.964, -1.438, -4.47], [-0.757, 4.184, -4.468], [-5.737, 1.568, -4.471], [-0.98, 7.196, -4.469], [-2.492, 1.439, -3.657], [-4.984, -2.878, -3.657], [0.0, 5.755, -3.657], [0.0, 2.878, -3.064], [-2.492, -1.439, -3.064], [-4.984, 2.878, -3.064], [-6.72, 0.128, -2.24], [-1.736, 2.75, -2.24], [-6.498, -2.878, -2.24], [-1.736, 0.128, -2.24], [-4.228, -1.567, -2.24], [-1.513, 5.755, -2.24], [-4.228, 4.445, -2.24], [-6.72, 2.75, -2.24], [-4.005, 1.439, -2.24], [-4.984, 0.0, -1.417], [-7.476, -4.316, -1.417], [-2.492, 4.316, -1.417], [-2.492, 1.439, -0.823], [-4.984, 5.755, -0.823], [-7.476, 1.439, -0.823], [-0.757, 1.311, 0.0], [-5.741, -1.311, 0.0], [-0.979, 4.316, 0.0], [-3.249, 5.627, 0.0], [-0.757, 7.322, 0.0], [-3.471, 0.0, 0.0], [-5.741, 1.311, 0.0], [-3.249, 3.006, 0.0], [-5.963, 4.316, 0.0], [0.0, 2.878, 0.823], [-2.492, -1.439, 0.823], [-4.984, 2.878, 0.823], [-4.984, 0.0, 1.417], [-7.476, -4.316, 1.417], [-2.492, 4.316, 1.417], [-4.228, 1.567, 2.24], [-6.72, -0.128, 2.24], [-4.005, -1.439, 2.24], [-6.72, -2.75, 2.24], [-1.736, -0.128, 2.24], [-6.498, 2.878, 2.24], [-1.736, 5.884, 2.24], [-4.228, 4.188, 2.24], [-1.513, 2.878, 2.24], [-2.492, 1.439, 3.064], [-4.984, -2.878, 3.064], [0.0, 5.755, 3.064], [0.0, 2.878, 3.657], [-2.492, -1.439, 3.657], [-4.984, 2.878, 3.657], [-5.734, -1.575, 4.474], [-3.252, 0.132, 4.486], [-5.961, 1.444, 4.476], [-0.757, 7.07, 4.493], [-5.739, 4.441, 4.492], [-0.983, 1.434, 4.492], [-3.246, 2.758, 4.498], [-0.762, 4.45, 4.482], [-3.471, 5.748, 4.495], [-4.994, 0.0, 5.279], [-7.47, -4.318, 5.31], [-2.488, 4.32, 5.32], [-2.487, 1.457, 5.895], [-5.001, -2.893, 5.886], [0.01, 5.755, 5.896], [-6.512, -0.013, 6.687], [-4.202, -1.33, 6.72], [-6.733, -2.989, 6.73], [-4.203, 1.333, 6.746], [-1.547, -0.018, 6.747], [-1.708, 3.009, 6.75], [-1.73, 5.641, 6.751], [-6.734, 2.99, 6.764], [-4.02, 4.325, 6.793], [-2.498, 7.178, 7.583], [-0.012, 2.894, 7.722], [-4.967, 2.874, 7.738], [-4.988, 0.025, 8.039], [-0.05, -0.014, 8.091], [-2.452, 4.297, 8.138], [-5.932, -1.36, 8.868], [-5.692, 1.511, 8.931], [-5.84, 4.167, 8.949], [-0.729, 1.495, 8.992], [-3.3, -0.128, 9.012], [-3.388, 2.92, 9.027], [-3.267, 5.833, 9.008], [-0.796, 4.259, 9.029], [-1.014, 7.216, 9.098], [-5.092, -2.89, 9.255], [-2.453, 1.46, 9.53], [-7.385, 1.444, 9.528], [-2.766, -1.452, 10.615], [-6.802, 3.33, 11.499], [-4.871, -1.958, 11.566], [-6.072, 0.026, 12.01], [-2.376, 0.447, 12.052], [-4.522, 3.283, 12.199], [-2.006, 5.763, 12.488], [-4.412, 1.156, 13.485], [-0.634, 7.627, 13.528], [-4.345, 5.434, 13.565], [-6.841, -3.221, 14.053], [-4.312, -1.018, 14.793], [-2.574, 2.305, 14.763], [-6.359, 2.106, 14.793], [0.004, 4.484, 15.584], [-3.671, 4.258, 15.607], [-1.987, -1.012, 15.625], [-6.908, -3.139, 16.417], [-5.639, -1.007, 16.914], [-1.916, 1.149, 16.907], [-1.917, 5.459, 16.934], [-4.39, 1.134, 17.374], [-1.841, 3.31, 18.207], [-0.18, 6.623, 18.314], [-3.842, -2.194, 18.269], [-4.986, 4.511, 19.047], [-1.26, -0.004, 19.069], [-6.924, -1.011, 19.043]]}, "structure_relaxed_in_r2scan": {"lattice_angstrom": [[0.0, 8.633, 0.0], [-7.476, -4.317, 0.0], [0.879, 4.494, 36.306]], "species": ["Se", "Rh", "Rh", "Rh", "Se", "Se", "Se", "Se", "Se", "Se", "Ga", "Ga", "Ga", "O", "O", "O", "O", "O", "O", "O", "O", "O", "Ga", "Ga", "Ga", "Ga", "Ga", "Ga", "O", "O", "O", "O", "O", "O", "O", "O", "O", "Ga", "Ga", "Ga", "Ga", "Ga", "Ga", "O", "O", "O", "O", "O", "O", "O", "O", "O", "Ga", "Ga", "Ga", "Ga", "Ga", "Ga", "O", "O", "O", "O", "O", "O", "O", "O", "O", "Ga", "Ga", "Ga", "Ga", "Ga", "Ga", "O", "O", "O", "O", "O", "O", "O", "O", "O", "Ga", "Ga", "Ga", "Ga", "Ga", "Ga", "O", "O", "O", "O", "O", "O", "O", "O", "O", "Ga", "Ga", "Ga", "Ga", "Ga", "Ga", "O", "O", "O", "O", "O", "O", "O", "O", "O", "Ga", "Ga", "Ga", "Ga", "Ga", "Ga", "O", "O", "O", "O", "O", "O", "O", "O", "O", "Ga", "Ga", "Ga", "Ga", "Ga", "Ga", "O", "O", "O", "O", "O", "O", "O", "O", "O", "Ga", "Ga", "Ga", "Ga", "Ga", "Ga", "O", "O", "O", "O", "O", "O", "O", "O", "O", "Ga", "Ga", "Ga", "Rh", "Se", "Se", "Se", "Se", "Se", "Se", "Rh", "Rh", "Rh", "Se", "Se", "Se", "Se", "Se", "Se", "Se", "Se", "Rh", "Rh", "Rh", "Se", "Se", "Se", "Se", "Se", "Se", "Se"], "cartesian_positions_angstrom": [[-5.308, 5.328, -16.546], [-4.092, -1.218, -16.056], [-0.329, 5.335, -16.029], [-0.28, 0.925, -15.974], [-2.355, 0.131, -14.819], [-2.222, 6.375, -14.672], [-0.207, 3.161, -14.646], [-6.229, 1.928, -14.37], [-6.538, 4.251, -14.017], [-5.426, -1.23, -13.975], [-7.468, 4.327, -11.61], [-5.002, 0.009, -11.465], [-2.499, 4.321, -11.236], [-4.272, 4.271, -11.216], [-1.561, 2.815, -11.216], [-4.159, 1.558, -11.221], [-1.744, -0.059, -11.217], [-1.656, 5.883, -11.211], [-4.051, -1.484, -11.19], [-6.661, -2.753, -11.169], [-6.76, -0.054, -11.179], [-6.55, 2.844, -11.149], [-2.491, 1.426, -10.333], [-4.998, -2.868, -10.303], [-7.475, 1.454, -10.301], [-2.48, -1.423, -9.974], [-4.996, 2.884, -9.964], [-7.48, -1.446, -9.956], [-3.272, 2.787, -8.983], [-3.431, 5.762, -8.976], [-0.779, 4.413, -8.966], [-3.25, 0.109, -8.966], [-0.966, 1.454, -8.948], [-5.732, 4.427, -8.935], [-0.786, 7.078, -8.94], [-5.938, 1.451, -8.945], [-5.762, -1.546, -8.943], [-7.476, 4.318, -8.133], [-4.981, 0.004, -8.117], [-2.497, 4.32, -8.089], [-2.485, 1.437, -7.56], [-4.993, -2.877, -7.547], [-7.477, 1.445, -7.545], [-4.215, 1.311, -6.71], [-1.749, 3.002, -6.7], [-4.233, -1.316, -6.705], [-4.005, 4.331, -6.698], [-1.513, 0.008, -6.702], [-6.719, -3.006, -6.699], [-6.501, 0.011, -6.702], [-6.726, 3.005, -6.7], [-1.727, 5.622, -6.695], [-0.003, 2.879, -5.906], [-2.491, -1.435, -5.908], [-4.984, 2.878, -5.908], [-4.985, 0.0, -5.297], [-7.476, -4.315, -5.3], [-2.494, 4.318, -5.284], [-3.251, -0.129, -4.466], [-0.756, 1.569, -4.465], [-3.474, 2.879, -4.465], [-5.741, 4.187, -4.465], [-3.247, 5.886, -4.464], [-5.963, -1.436, -4.466], [-0.758, 4.186, -4.463], [-5.738, 1.568, -4.467], [-0.98, 7.197, -4.466], [-2.492, 1.439, -3.657], [-4.984, -2.878, -3.657], [0.0, 5.755, -3.657], [0.0, 2.878, -3.064], [-2.492, -1.439, -3.064], [-4.984, 2.878, -3.064], [-6.72, 0.128, -2.24], [-1.736, 2.75, -2.24], [-6.498, -2.878, -2.24], [-1.736, 0.128, -2.24], [-4.228, -1.567, -2.24], [-1.513, 5.755, -2.24], [-4.228, 4.445, -2.24], [-6.72, 2.75, -2.24], [-4.005, 1.439, -2.24], [-4.984, 0.0, -1.417], [-7.476, -4.316, -1.417], [-2.492, 4.316, -1.417], [-2.492, 1.439, -0.823], [-4.984, 5.755, -0.823], [-7.476, 1.439, -0.823], [-0.757, 1.311, 0.0], [-5.741, -1.311, 0.0], [-0.979, 4.316, 0.0], [-3.249, 5.627, 0.0], [-0.757, 7.322, 0.0], [-3.471, 0.0, 0.0], [-5.741, 1.311, 0.0], [-3.249, 3.006, 0.0], [-5.963, 4.316, 0.0], [0.0, 2.878, 0.823], [-2.492, -1.439, 0.823], [-4.984, 2.878, 0.823], [-4.984, 0.0, 1.417], [-7.476, -4.316, 1.417], [-2.492, 4.316, 1.417], [-4.228, 1.567, 2.24], [-6.72, -0.128, 2.24], [-4.005, -1.439, 2.24], [-6.72, -2.75, 2.24], [-1.736, -0.128, 2.24], [-6.498, 2.878, 2.24], [-1.736, 5.884, 2.24], [-4.228, 4.188, 2.24], [-1.513, 2.878, 2.24], [-2.492, 1.439, 3.064], [-4.984, -2.878, 3.064], [0.0, 5.755, 3.064], [0.0, 2.878, 3.657], [-2.492, -1.439, 3.657], [-4.984, 2.878, 3.657], [-5.736, -1.575, 4.478], [-3.252, 0.131, 4.492], [-5.96, 1.445, 4.483], [-0.758, 7.071, 4.497], [-5.738, 4.439, 4.496], [-0.983, 1.435, 4.496], [-3.249, 2.757, 4.503], [-0.762, 4.45, 4.483], [-3.47, 5.75, 4.499], [-4.994, -0.001, 5.275], [-7.47, -4.317, 5.305], [-2.488, 4.319, 5.312], [-2.489, 1.457, 5.89], [-4.999, -2.892, 5.882], [0.011, 5.753, 5.888], [-6.512, -0.012, 6.687], [-4.201, -1.329, 6.72], [-6.733, -2.992, 6.727], [-4.2, 1.331, 6.754], [-1.549, -0.017, 6.748], [-1.708, 3.008, 6.745], [-1.73, 5.641, 6.745], [-6.734, 2.984, 6.768], [-4.023, 4.329, 6.794], [-2.497, 7.176, 7.572], [-0.01, 2.892, 7.714], [-4.97, 2.872, 7.736], [-4.989, 0.02, 8.033], [-0.048, -0.013, 8.08], [-2.455, 4.301, 8.122], [-5.932, -1.364, 8.858], [-5.689, 1.504, 8.934], [-5.842, 4.167, 8.942], [-0.734, 1.494, 8.977], [-3.298, -0.136, 9.028], [-3.39, 2.925, 9.012], [-3.259, 5.84, 9.005], [-0.799, 4.255, 9.009], [-1.018, 7.215, 9.093], [-5.089, -2.89, 9.234], [-2.456, 1.467, 9.494], [-7.395, 1.443, 9.48], [-2.756, -1.455, 10.612], [-6.801, 3.342, 11.506], [-4.85, -1.952, 11.565], [-6.069, 0.023, 11.998], [-2.372, 0.433, 12.067], [-4.523, 3.275, 12.198], [-1.985, 5.748, 12.5], [-4.428, 1.142, 13.48], [-0.635, 7.626, 13.529], [-4.343, 5.427, 13.566], [-6.827, -3.24, 14.046], [-4.305, -1.029, 14.79], [-2.58, 2.299, 14.76], [-6.352, 2.102, 14.785], [-0.01, 4.476, 15.587], [-3.684, 4.25, 15.605], [-1.994, -1.014, 15.628], [-6.912, -3.131, 16.419], [-5.645, -1.012, 16.903], [-1.915, 1.148, 16.894], [-1.924, 5.449, 16.92], [-4.396, 1.119, 17.371], [-1.835, 3.309, 18.192], [-0.184, 6.608, 18.295], [-3.848, -2.201, 18.256], [-5.003, 4.491, 19.022], [-1.272, -0.005, 19.04], [-6.934, -1.006, 19.031]]}}, {"contact_face": "(02-21)", "contact_strains_percent": [2.4, 0.8], "area_angstrom2": 64.5, "formula": "Ga60O90Rh10Se30", "electron_barrier_eV": 2.67, "hole_barrier_eV": 1.96, "interface_energy_J_per_m2": 1.36, "rough_electron_barriers_at_the_semiconductors_upper_and_lower_faces_from_the_field_in_its_middle_eV": [3.94, 1.4], "k_mesh": [4, 4, 1], "largest_force_eV_per_angstrom": 0.028, "relaxation_settled": true, "thickest_mixed_layer_angstrom": 0.0, "contact_atoms": 40, "contact_atoms_over_3.6_angstrom_from_the_semiconductors": 30, "structure_from_the_learned_potential": {"lattice_angstrom": [[0.0, 8.633, 0.0], [-7.476, -4.317, 0.0], [-0.461, -0.24, 36.789]], "species": ["Se", "Rh", "Rh", "Rh", "Se", "Se", "Se", "Se", "Se", "Se", "Se", "Rh", "Ga", "Ga", "Ga", "O", "O", "O", "O", "O", "O", "O", "O", "O", "Ga", "Ga", "Ga", "Ga", "Ga", "Ga", "O", "O", "O", "O", "O", "O", "O", "O", "O", "Ga", "Ga", "Ga", "Ga", "Ga", "Ga", "O", "O", "O", "O", "O", "O", "O", "O", "O", "Ga", "Ga", "Ga", "Ga", "Ga", "Ga", "O", "O", "O", "O", "O", "O", "O", "O", "O", "Ga", "Ga", "Ga", "Ga", "Ga", "Ga", "O", "O", "O", "O", "O", "O", "O", "O", "O", "Ga", "Ga", "Ga", "Ga", "Ga", "Ga", "O", "O", "O", "O", "O", "O", "O", "O", "O", "Ga", "Ga", "Ga", "Ga", "Ga", "Ga", "O", "O", "O", "O", "O", "O", "O", "O", "O", "Ga", "Ga", "Ga", "Ga", "Ga", "Ga", "O", "O", "O", "O", "O", "O", "O", "O", "O", "Ga", "Ga", "Ga", "Ga", "Ga", "Ga", "O", "O", "O", "O", "O", "O", "O", "O", "O", "Ga", "Ga", "Ga", "Ga", "Ga", "Ga", "O", "O", "O", "O", "O", "O", "O", "O", "O", "Ga", "Ga", "Ga", "Se", "Se", "Se", "Se", "Se", "Se", "Se", "Rh", "Rh", "Rh", "Se", "Se", "Se", "Se", "Se", "Se", "Se", "Se", "Rh", "Rh", "Rh", "Se", "Se", "Se", "Se", "Se", "Se", "Se"], "cartesian_positions_angstrom": [[-7.46, -1.407, -16.686], [-1.222, 0.739, -16.153], [-1.125, 5.093, -16.128], [-4.904, 2.905, -16.074], [-2.228, 7.215, -15.358], [-3.001, 1.91, -14.796], [-6.671, 1.634, -14.729], [-5.078, 4.879, -14.527], [-5.584, -0.502, -14.092], [-1.725, 3.908, -14.067], [-7.396, -3.53, -14.033], [-7.439, -1.442, -12.787], [-4.942, 0.026, -11.75], [-7.476, 4.255, -11.645], [-2.534, 4.333, -11.61], [-1.516, 2.803, -11.285], [-6.659, -2.726, -11.259], [-6.543, 2.785, -11.256], [-4.137, 1.558, -11.255], [-6.768, -0.108, -11.241], [-4.273, 4.27, -11.24], [-1.669, 5.852, -11.217], [-1.74, -0.064, -11.207], [-4.066, -1.461, -11.19], [-2.502, 1.409, -10.327], [-4.958, -2.859, -10.321], [-0.015, 5.76, -10.322], [-4.985, 2.868, -10.025], [-2.496, -1.437, -9.985], [-7.469, -1.438, -9.77], [-3.246, 2.776, -9.04], [-5.764, 4.429, -9.036], [-5.943, 1.428, -9.025], [-0.781, 7.066, -8.976], [-0.95, 1.44, -8.977], [-3.452, 5.773, -8.972], [-0.774, 4.418, -8.971], [-3.232, 0.11, -8.963], [-5.754, -1.552, -8.957], [-4.967, 0.021, -8.137], [-7.465, 4.291, -8.134], [-2.519, 4.317, -8.126], [-2.488, 1.429, -7.545], [-0.007, 5.757, -7.543], [-4.981, -2.871, -7.542], [-4.012, 4.315, -6.739], [-6.716, 3.001, -6.738], [-4.224, 1.317, -6.739], [-6.498, 0.006, -6.736], [-1.742, 3.0, -6.736], [-6.714, -3.011, -6.733], [-1.502, -0.0, -6.725], [-4.23, -1.304, -6.724], [-1.737, 5.618, -6.722], [0.0, 2.878, -5.906], [-2.491, -1.439, -5.907], [-4.984, 2.876, -5.903], [-4.984, -0.004, -5.3], [-7.478, -4.315, -5.297], [-2.489, 4.318, -5.295], [-3.246, -0.127, -4.49], [-0.758, 1.572, -4.49], [-3.471, 2.877, -4.492], [-5.739, 4.187, -4.491], [-3.251, 5.885, -4.489], [-5.965, -1.442, -4.49], [-0.752, 4.186, -4.49], [-5.741, 1.568, -4.492], [-0.978, 7.191, -4.49], [-2.492, 1.439, -3.657], [-4.984, -2.878, -3.657], [0.0, 5.755, -3.657], [0.0, 2.878, -3.064], [-2.492, -1.439, -3.064], [-4.984, 2.878, -3.064], [-6.72, 0.128, -2.24], [-1.736, 2.75, -2.24], [-6.498, -2.878, -2.24], [-1.736, 0.128, -2.24], [-4.228, -1.567, -2.24], [-1.513, 5.755, -2.24], [-4.228, 4.445, -2.24], [-6.72, 2.75, -2.24], [-4.005, 1.439, -2.24], [-4.984, 0.0, -1.417], [-7.476, -4.316, -1.417], [-2.492, 4.316, -1.417], [-2.492, 1.439, -0.823], [-4.984, 5.755, -0.823], [-7.476, 1.439, -0.823], [-0.757, 1.311, 0.0], [-5.741, -1.311, 0.0], [-0.979, 4.316, 0.0], [-3.249, 5.627, 0.0], [-0.757, 7.322, 0.0], [-3.471, 0.0, 0.0], [-5.741, 1.311, 0.0], [-3.249, 3.006, 0.0], [-5.963, 4.316, 0.0], [0.0, 2.878, 0.823], [-2.492, -1.439, 0.823], [-4.984, 2.878, 0.823], [-4.984, 0.0, 1.417], [-7.476, -4.316, 1.417], [-2.492, 4.316, 1.417], [-4.228, 1.567, 2.24], [-6.72, -0.128, 2.24], [-4.005, -1.439, 2.24], [-6.72, -2.75, 2.24], [-1.736, -0.128, 2.24], [-6.498, 2.878, 2.24], [-1.736, 5.884, 2.24], [-4.228, 4.188, 2.24], [-1.513, 2.878, 2.24], [-2.492, 1.439, 3.064], [-4.984, -2.878, 3.064], [0.0, 5.755, 3.064], [0.0, 2.878, 3.657], [-2.492, -1.439, 3.657], [-4.984, 2.878, 3.657], [-5.731, -1.566, 4.46], [-3.256, 0.132, 4.462], [-5.963, 1.431, 4.455], [-0.752, 7.066, 4.456], [-5.75, 4.454, 4.457], [-0.977, 1.431, 4.463], [-3.24, 2.757, 4.464], [-0.76, 4.449, 4.458], [-3.474, 5.746, 4.456], [-4.986, 0.002, 5.314], [-7.478, -4.324, 5.312], [-2.489, 4.322, 5.316], [-2.491, 1.444, 5.892], [-4.989, -2.878, 5.873], [0.002, 5.754, 5.906], [-6.696, 3.004, 6.695], [-4.227, 1.335, 6.708], [-6.51, -0.021, 6.702], [-1.707, 2.998, 6.713], [-1.742, 5.649, 6.701], [-4.041, 4.314, 6.735], [-1.537, -0.012, 6.708], [-6.714, -2.97, 6.74], [-4.203, -1.341, 6.735], [-4.992, 2.866, 7.734], [-2.476, 7.192, 7.743], [-0.006, 2.895, 7.755], [-0.021, -0.01, 8.077], [-2.453, 4.318, 8.085], [-4.996, 0.015, 8.08], [-3.414, 2.943, 8.949], [-5.83, 4.193, 8.966], [-5.725, 1.503, 8.948], [-0.927, 7.237, 8.944], [-3.329, -0.126, 8.963], [-5.919, -1.379, 8.975], [-0.753, 1.496, 8.97], [-0.8, 4.224, 8.969], [-3.2, 5.811, 8.977], [-4.972, 5.752, 9.061], [-2.51, 1.428, 9.322], [-7.466, 1.456, 9.487], [-3.574, 1.823, 11.785], [-5.114, 5.357, 11.827], [-7.469, 1.794, 11.97], [0.053, 1.068, 12.135], [-6.249, -0.136, 12.461], [-2.254, 3.67, 12.544], [-3.358, -1.637, 12.831], [-4.167, 0.494, 13.79], [-0.352, 2.743, 13.867], [-4.012, 4.844, 13.95], [-5.261, 2.71, 14.363], [-5.923, -2.656, 15.173], [-0.499, 4.842, 15.189], [-2.154, 1.421, 15.047], [-1.043, -0.482, 15.909], [-2.732, 4.836, 16.034], [-4.772, -0.622, 15.95], [-5.376, 2.687, 16.751], [-6.593, -3.789, 17.274], [-6.595, 0.537, 17.271], [-2.868, -1.628, 17.279], [-0.34, 2.686, 17.752], [-0.957, 5.994, 18.577], [-2.984, 0.52, 18.567], [-4.686, 5.857, 18.648], [-3.578, 3.91, 19.428], [-5.236, 0.536, 19.388], [-7.267, 3.707, 19.409]]}, "structure_relaxed_in_r2scan": {"lattice_angstrom": [[0.0, 8.633, 0.0], [-7.476, -4.317, 0.0], [-0.512, -0.215, 36.802]], "species": ["Se", "Rh", "Rh", "Rh", "Se", "Se", "Se", "Se", "Se", "Se", "Se", "Rh", "Ga", "Ga", "Ga", "O", "O", "O", "O", "O", "O", "O", "O", "O", "Ga", "Ga", "Ga", "Ga", "Ga", "Ga", "O", "O", "O", "O", "O", "O", "O", "O", "O", "Ga", "Ga", "Ga", "Ga", "Ga", "Ga", "O", "O", "O", "O", "O", "O", "O", "O", "O", "Ga", "Ga", "Ga", "Ga", "Ga", "Ga", "O", "O", "O", "O", "O", "O", "O", "O", "O", "Ga", "Ga", "Ga", "Ga", "Ga", "Ga", "O", "O", "O", "O", "O", "O", "O", "O", "O", "Ga", "Ga", "Ga", "Ga", "Ga", "Ga", "O", "O", "O", "O", "O", "O", "O", "O", "O", "Ga", "Ga", "Ga", "Ga", "Ga", "Ga", "O", "O", "O", "O", "O", "O", "O", "O", "O", "Ga", "Ga", "Ga", "Ga", "Ga", "Ga", "O", "O", "O", "O", "O", "O", "O", "O", "O", "Ga", "Ga", "Ga", "Ga", "Ga", "Ga", "O", "O", "O", "O", "O", "O", "O", "O", "O", "Ga", "Ga", "Ga", "Ga", "Ga", "Ga", "O", "O", "O", "O", "O", "O", "O", "O", "O", "Ga", "Ga", "Ga", "Se", "Se", "Se", "Se", "Se", "Se", "Se", "Rh", "Rh", "Rh", "Se", "Se", "Se", "Se", "Se", "Se", "Se", "Se", "Rh", "Rh", "Rh", "Se", "Se", "Se", "Se", "Se", "Se", "Se"], "cartesian_positions_angstrom": [[-7.417, -1.417, -16.683], [-1.184, 0.744, -16.152], [-1.091, 5.083, -16.143], [-4.874, 2.906, -16.076], [-2.196, 7.204, -15.351], [-2.959, 1.917, -14.795], [-6.638, 1.624, -14.74], [-5.053, 4.86, -14.538], [-5.566, -0.518, -14.074], [-1.697, 3.924, -14.068], [-7.383, -3.532, -14.021], [-7.427, -1.434, -12.766], [-4.939, 0.027, -11.734], [-7.487, 4.25, -11.633], [-2.539, 4.337, -11.59], [-1.516, 2.809, -11.28], [-6.672, -2.725, -11.244], [-6.55, 2.785, -11.245], [-4.139, 1.558, -11.239], [-6.768, -0.113, -11.225], [-4.275, 4.272, -11.224], [-1.672, 5.852, -11.206], [-1.747, -0.061, -11.197], [-4.072, -1.464, -11.177], [-2.502, 1.413, -10.317], [-4.965, -2.859, -10.306], [-0.019, 5.76, -10.312], [-4.99, 2.869, -10.018], [-2.501, -1.434, -9.98], [-7.47, -1.437, -9.755], [-3.25, 2.779, -9.036], [-5.77, 4.428, -9.032], [-5.947, 1.43, -9.019], [-0.785, 7.067, -8.972], [-0.955, 1.442, -8.969], [-3.455, 5.775, -8.965], [-0.776, 4.42, -8.965], [-3.235, 0.112, -8.958], [-5.757, -1.554, -8.945], [-4.969, 0.022, -8.131], [-7.469, 4.291, -8.127], [-2.522, 4.318, -8.121], [-2.489, 1.429, -7.538], [-0.01, 5.756, -7.536], [-4.982, -2.868, -7.532], [-4.015, 4.316, -6.739], [-6.717, 3.0, -6.739], [-4.227, 1.318, -6.74], [-6.5, 0.006, -6.736], [-1.744, 3.001, -6.736], [-6.716, -3.009, -6.734], [-1.506, -0.001, -6.725], [-4.231, -1.302, -6.722], [-1.74, 5.619, -6.723], [-0.002, 2.878, -5.9], [-2.492, -1.439, -5.901], [-4.986, 2.877, -5.899], [-4.985, -0.003, -5.296], [-7.479, -4.314, -5.295], [-2.49, 4.318, -5.292], [-3.246, -0.125, -4.495], [-0.759, 1.571, -4.495], [-3.471, 2.877, -4.497], [-5.74, 4.189, -4.497], [-3.252, 5.884, -4.494], [-5.966, -1.443, -4.495], [-0.753, 4.188, -4.494], [-5.742, 1.567, -4.498], [-0.978, 7.191, -4.494], [-2.492, 1.439, -3.657], [-4.984, -2.878, -3.657], [0.0, 5.755, -3.657], [0.0, 2.878, -3.064], [-2.492, -1.439, -3.064], [-4.984, 2.878, -3.064], [-6.72, 0.128, -2.24], [-1.736, 2.75, -2.24], [-6.498, -2.878, -2.24], [-1.736, 0.128, -2.24], [-4.228, -1.567, -2.24], [-1.513, 5.755, -2.24], [-4.228, 4.445, -2.24], [-6.72, 2.75, -2.24], [-4.005, 1.439, -2.24], [-4.984, 0.0, -1.417], [-7.476, -4.316, -1.417], [-2.492, 4.316, -1.417], [-2.492, 1.439, -0.823], [-4.984, 5.755, -0.823], [-7.476, 1.439, -0.823], [-0.757, 1.311, 0.0], [-5.741, -1.311, 0.0], [-0.979, 4.316, 0.0], [-3.249, 5.627, 0.0], [-0.757, 7.322, 0.0], [-3.471, 0.0, 0.0], [-5.741, 1.311, 0.0], [-3.249, 3.006, 0.0], [-5.963, 4.316, 0.0], [0.0, 2.878, 0.823], [-2.492, -1.439, 0.823], [-4.984, 2.878, 0.823], [-4.984, 0.0, 1.417], [-7.476, -4.316, 1.417], [-2.492, 4.316, 1.417], [-4.228, 1.567, 2.24], [-6.72, -0.128, 2.24], [-4.005, -1.439, 2.24], [-6.72, -2.75, 2.24], [-1.736, -0.128, 2.24], [-6.498, 2.878, 2.24], [-1.736, 5.884, 2.24], [-4.228, 4.188, 2.24], [-1.513, 2.878, 2.24], [-2.492, 1.439, 3.064], [-4.984, -2.878, 3.064], [0.0, 5.755, 3.064], [0.0, 2.878, 3.657], [-2.492, -1.439, 3.657], [-4.984, 2.878, 3.657], [-5.73, -1.563, 4.458], [-3.259, 0.129, 4.466], [-5.96, 1.434, 4.459], [-0.753, 7.068, 4.457], [-5.75, 4.451, 4.458], [-0.975, 1.43, 4.466], [-3.242, 2.759, 4.467], [-0.76, 4.446, 4.459], [-3.471, 5.743, 4.459], [-4.989, 0.003, 5.313], [-7.477, -4.326, 5.31], [-2.484, 4.321, 5.315], [-2.49, 1.441, 5.879], [-4.984, -2.879, 5.853], [0.004, 5.753, 5.9], [-6.694, 3.001, 6.694], [-4.218, 1.335, 6.719], [-6.508, -0.021, 6.697], [-1.71, 2.993, 6.716], [-1.738, 5.646, 6.699], [-4.047, 4.317, 6.744], [-1.54, -0.011, 6.712], [-6.7, -2.972, 6.737], [-4.205, -1.35, 6.741], [-4.996, 2.863, 7.731], [-2.472, 7.185, 7.735], [0.001, 2.896, 7.739], [-0.01, -0.02, 8.065], [-2.451, 4.32, 8.079], [-4.999, 0.014, 8.075], [-3.411, 2.942, 8.955], [-5.824, 4.19, 8.966], [-5.728, 1.5, 8.949], [-0.924, 7.237, 8.947], [-3.333, -0.133, 8.965], [-5.916, -1.38, 8.969], [-0.738, 1.492, 8.945], [-0.799, 4.22, 8.961], [-3.194, 5.808, 8.976], [-4.967, 5.752, 8.954], [-2.499, 1.423, 9.196], [-7.468, 1.45, 9.464], [-3.522, 1.769, 11.813], [-5.146, 5.357, 11.848], [-7.506, 1.804, 11.967], [0.01, 1.185, 12.054], [-6.279, -0.106, 12.48], [-2.298, 3.664, 12.574], [-3.426, -1.637, 12.8], [-4.192, 0.513, 13.833], [-0.363, 2.745, 13.895], [-4.051, 4.836, 13.975], [-5.279, 2.708, 14.403], [-5.952, -2.646, 15.188], [-0.496, 4.852, 15.222], [-2.164, 1.431, 15.077], [-1.071, -0.479, 15.952], [-2.746, 4.86, 16.052], [-4.793, -0.617, 15.989], [-5.399, 2.699, 16.797], [-6.622, -3.785, 17.3], [-6.606, 0.534, 17.305], [-2.889, -1.612, 17.306], [-0.354, 2.684, 17.758], [-0.972, 6.007, 18.586], [-2.999, 0.541, 18.585], [-4.707, 5.88, 18.649], [-3.599, 3.922, 19.437], [-5.246, 0.542, 19.423], [-7.299, 3.712, 19.43]]}}, {"contact_face": "(0001)", "contact_strains_percent": [0.8, 0.8], "area_angstrom2": 64.5, "formula": "Ga54O81Rh9Se28", "electron_barrier_eV": 3.44, "hole_barrier_eV": 1.19, "interface_energy_J_per_m2": 1.55, "rough_electron_barriers_at_the_semiconductors_upper_and_lower_faces_from_the_field_in_its_middle_eV": [3.62, 3.26], "k_mesh": [4, 4, 1], "largest_force_eV_per_angstrom": 0.096, "relaxation_settled": true, "thickest_mixed_layer_angstrom": 0.0, "contact_atoms": 37, "contact_atoms_over_3.6_angstrom_from_the_semiconductors": 27, "structure_from_the_learned_potential": {"lattice_angstrom": [[0.0, 8.633, 0.0], [-7.476, -4.317, 0.0], [0.019, -2.83, 33.713]], "species": ["Se", "Rh", "Rh", "Rh", "Se", "Se", "Se", "Se", "Se", "Se", "Ga", "Ga", "Ga", "O", "O", "O", "O", "O", "O", "O", "O", "O", "Ga", "Ga", "Ga", "Ga", "Ga", "Ga", "O", "O", "O", "O", "O", "O", "O", "O", "O", "Ga", "Ga", "Ga", "Ga", "Ga", "Ga", "O", "O", "O", "O", "O", "O", "O", "O", "O", "Ga", "Ga", "Ga", "Ga", "Ga", "Ga", "O", "O", "O", "O", "O", "O", "O", "O", "O", "Ga", "Ga", "Ga", "Ga", "Ga", "Ga", "O", "O", "O", "O", "O", "O", "O", "O", "O", "Ga", "Ga", "Ga", "Ga", "Ga", "Ga", "O", "O", "O", "O", "O", "O", "O", "O", "O", "Ga", "Ga", "Ga", "Ga", "Ga", "Ga", "O", "O", "O", "O", "O", "O", "O", "O", "O", "Ga", "Ga", "Ga", "Ga", "Ga", "Ga", "O", "O", "O", "O", "O", "O", "O", "O", "O", "Ga", "Ga", "Ga", "Ga", "Ga", "Ga", "O", "O", "O", "O", "O", "O", "O", "O", "O", "Ga", "Ga", "Ga", "Se", "Se", "Se", "Se", "Se", "Se", "Rh", "Rh", "Rh", "Se", "Se", "Se", "Se", "Se", "Se", "Se", "Se", "Rh", "Rh", "Rh", "Se", "Se", "Se", "Se", "Se", "Se", "Se"], "cartesian_positions_angstrom": [[-0.023, 5.701, -13.835], [-1.346, 7.814, -13.566], [-4.882, 1.379, -13.46], [-1.291, 3.492, -13.468], [-2.431, 1.278, -12.831], [-4.86, 3.451, -11.961], [-6.955, -1.598, -11.93], [-2.909, 6.75, -11.928], [-2.584, 4.289, -11.555], [-5.262, -0.004, -11.516], [-4.988, 2.905, -9.398], [-7.474, -1.458, -9.374], [-2.485, 7.188, -9.368], [-0.728, 7.132, -8.992], [-0.828, 4.419, -8.986], [-0.939, 1.381, -8.975], [-3.324, 0.102, -8.977], [-3.237, 2.819, -8.951], [-5.812, 4.444, -8.947], [-3.419, 5.692, -8.949], [-5.898, 1.399, -8.975], [-5.719, -1.493, -8.94], [-0.004, -0.003, -8.088], [-4.98, 0.006, -8.057], [-2.485, 4.309, -8.054], [-2.491, 1.434, -7.749], [-0.001, 5.76, -7.755], [-4.986, -2.881, -7.721], [-1.536, 0.013, -6.726], [-1.702, 5.636, -6.718], [-1.737, 2.978, -6.716], [-4.197, 1.318, -6.714], [-6.522, 0.024, -6.719], [-6.723, 2.977, -6.723], [-6.7, -2.994, -6.707], [-4.228, -1.339, -6.705], [-4.023, 4.333, -6.699], [0.001, 2.883, -5.898], [-2.485, -1.441, -5.897], [-4.988, 2.875, -5.9], [-4.98, -0.001, -5.304], [-7.475, -4.312, -5.317], [-2.495, 4.314, -5.302], [-3.252, -0.134, -4.46], [-0.75, 1.565, -4.461], [-3.473, 2.882, -4.46], [-5.748, 4.182, -4.461], [-3.239, 5.882, -4.46], [-5.964, -1.429, -4.462], [-0.763, 4.184, -4.462], [-5.734, 1.565, -4.464], [-0.978, 7.203, -4.466], [-2.492, 1.439, -3.657], [-4.984, -2.878, -3.657], [0.0, 5.755, -3.657], [0.0, 2.878, -3.064], [-2.492, -1.439, -3.064], [-4.984, 2.878, -3.064], [-6.72, 0.128, -2.24], [-1.736, 2.75, -2.24], [-6.498, -2.878, -2.24], [-1.736, 0.128, -2.24], [-4.228, -1.567, -2.24], [-1.513, 5.755, -2.24], [-4.228, 4.445, -2.24], [-6.72, 2.75, -2.24], [-4.005, 1.439, -2.24], [-4.984, 0.0, -1.417], [-7.476, -4.316, -1.417], [-2.492, 4.316, -1.417], [-2.492, 1.439, -0.823], [-4.984, 5.755, -0.823], [-7.476, 1.439, -0.823], [-0.757, 1.311, 0.0], [-5.741, -1.311, 0.0], [-0.979, 4.316, 0.0], [-3.249, 5.627, 0.0], [-0.757, 7.322, 0.0], [-3.471, 0.0, 0.0], [-5.741, 1.311, 0.0], [-3.249, 3.006, 0.0], [-5.963, 4.316, 0.0], [0.0, 2.878, 0.823], [-2.492, -1.439, 0.823], [-4.984, 2.878, 0.823], [-4.984, 0.0, 1.417], [-7.476, -4.316, 1.417], [-2.492, 4.316, 1.417], [-4.228, 1.567, 2.24], [-6.72, -0.128, 2.24], [-4.005, -1.439, 2.24], [-6.72, -2.75, 2.24], [-1.736, -0.128, 2.24], [-6.498, 2.878, 2.24], [-1.736, 5.884, 2.24], [-4.228, 4.188, 2.24], [-1.513, 2.878, 2.24], [-2.492, 1.439, 3.064], [-4.984, -2.878, 3.064], [0.0, 5.755, 3.064], [0.0, 2.878, 3.657], [-2.492, -1.439, 3.657], [-4.984, 2.878, 3.657], [-5.732, -1.563, 4.463], [-3.257, 0.133, 4.467], [-5.964, 1.432, 4.462], [-0.75, 7.069, 4.461], [-5.743, 4.451, 4.456], [-0.982, 1.429, 4.457], [-3.244, 2.748, 4.46], [-0.763, 4.452, 4.461], [-3.472, 5.749, 4.462], [-4.988, 0.002, 5.32], [-7.472, -4.315, 5.299], [-2.493, 4.313, 5.302], [-2.492, 1.433, 5.899], [-4.981, -2.872, 5.901], [-0.006, 5.758, 5.901], [-6.726, -2.976, 6.693], [-1.711, 2.996, 6.699], [-4.023, 4.3, 6.709], [-6.694, 2.998, 6.708], [-6.518, -0.009, 6.711], [-1.745, 5.663, 6.72], [-1.538, -0.025, 6.718], [-4.2, -1.32, 6.731], [-4.229, 1.339, 6.726], [-7.474, -1.438, 7.724], [-4.984, 2.878, 7.74], [-2.493, -1.434, 7.762], [-2.5, 4.321, 8.053], [-7.477, 4.31, 8.05], [-4.983, 0.014, 8.093], [-5.796, 4.238, 8.919], [-0.732, 1.493, 8.937], [-0.839, 4.198, 8.947], [-3.415, 2.932, 8.964], [-5.923, -1.369, 8.955], [-0.912, 7.243, 8.983], [-5.724, 1.512, 8.975], [-3.225, 5.812, 8.986], [-3.321, -0.11, 8.995], [-2.486, 1.436, 9.376], [-4.984, -2.845, 9.387], [-7.472, 1.421, 9.401], [-7.123, 4.138, 11.484], [-2.386, 4.245, 11.566], [-5.514, -2.819, 11.946], [-2.043, 1.806, 11.941], [-0.123, 5.127, 11.955], [-2.537, -1.369, 12.84], [-3.682, 5.051, 13.475], [-0.099, 7.154, 13.48], [-3.621, 0.73, 13.573], [-4.946, 2.844, 13.846], [-1.813, 4.059, 14.791], [-0.077, 0.663, 14.746], [-5.488, -0.418, 14.7], [-0.668, 5.971, 15.594], [-2.324, 0.719, 15.585], [-4.459, -2.433, 15.523], [-4.977, 2.858, 16.333], [-2.476, 2.856, 16.857], [-6.215, 5.018, 16.856], [-6.215, 0.697, 16.863], [-7.447, -1.459, 17.386], [-4.289, -0.261, 18.136], [-2.625, 4.997, 18.131], [-0.491, 8.146, 18.194], [-3.138, 1.654, 18.925], [-4.876, 5.049, 18.962], [-6.937, 1.818, 19.024]]}, "structure_relaxed_in_r2scan": {"lattice_angstrom": [[0.0, 8.633, 0.0], [-7.476, -4.317, 0.0], [0.01, -2.837, 33.692]], "species": ["Se", "Rh", "Rh", "Rh", "Se", "Se", "Se", "Se", "Se", "Se", "Ga", "Ga", "Ga", "O", "O", "O", "O", "O", "O", "O", "O", "O", "Ga", "Ga", "Ga", "Ga", "Ga", "Ga", "O", "O", "O", "O", "O", "O", "O", "O", "O", "Ga", "Ga", "Ga", "Ga", "Ga", "Ga", "O", "O", "O", "O", "O", "O", "O", "O", "O", "Ga", "Ga", "Ga", "Ga", "Ga", "Ga", "O", "O", "O", "O", "O", "O", "O", "O", "O", "Ga", "Ga", "Ga", "Ga", "Ga", "Ga", "O", "O", "O", "O", "O", "O", "O", "O", "O", "Ga", "Ga", "Ga", "Ga", "Ga", "Ga", "O", "O", "O", "O", "O", "O", "O", "O", "O", "Ga", "Ga", "Ga", "Ga", "Ga", "Ga", "O", "O", "O", "O", "O", "O", "O", "O", "O", "Ga", "Ga", "Ga", "Ga", "Ga", "Ga", "O", "O", "O", "O", "O", "O", "O", "O", "O", "Ga", "Ga", "Ga", "Ga", "Ga", "Ga", "O", "O", "O", "O", "O", "O", "O", "O", "O", "Ga", "Ga", "Ga", "Se", "Se", "Se", "Se", "Se", "Se", "Rh", "Rh", "Rh", "Se", "Se", "Se", "Se", "Se", "Se", "Se", "Se", "Rh", "Rh", "Rh", "Se", "Se", "Se", "Se", "Se", "Se", "Se"], "cartesian_positions_angstrom": [[-0.013, 5.68, -13.838], [-1.346, 7.809, -13.569], [-4.906, 1.359, -13.427], [-1.303, 3.511, -13.466], [-2.457, 1.278, -12.809], [-4.872, 3.454, -11.939], [-6.979, -1.585, -11.911], [-2.865, 6.722, -11.938], [-2.571, 4.31, -11.524], [-5.346, 0.034, -11.46], [-4.978, 2.913, -9.36], [-7.477, -1.462, -9.271], [-2.481, 7.189, -9.285], [-0.718, 7.129, -8.994], [-0.831, 4.425, -8.995], [-0.94, 1.364, -8.985], [-3.329, 0.108, -8.997], [-3.22, 2.824, -8.97], [-5.815, 4.447, -8.95], [-3.416, 5.687, -8.962], [-5.889, 1.392, -9.0], [-5.71, -1.489, -8.948], [-0.001, -0.007, -8.074], [-4.973, 0.004, -8.045], [-2.486, 4.308, -8.041], [-2.489, 1.436, -7.742], [-0.003, 5.759, -7.738], [-4.986, -2.883, -7.711], [-1.542, 0.007, -6.741], [-1.707, 5.642, -6.736], [-1.727, 2.974, -6.735], [-4.2, 1.325, -6.738], [-6.525, 0.02, -6.743], [-6.714, 2.97, -6.741], [-6.703, -2.988, -6.725], [-4.221, -1.34, -6.725], [-4.026, 4.329, -6.717], [0.001, 2.882, -5.886], [-2.486, -1.44, -5.885], [-4.986, 2.876, -5.891], [-4.98, -0.0, -5.295], [-7.476, -4.311, -5.309], [-2.495, 4.314, -5.295], [-3.251, -0.13, -4.477], [-0.754, 1.566, -4.477], [-3.471, 2.879, -4.477], [-5.746, 4.185, -4.48], [-3.242, 5.882, -4.475], [-5.962, -1.431, -4.478], [-0.761, 4.187, -4.48], [-5.736, 1.564, -4.481], [-0.976, 7.201, -4.482], [-2.492, 1.439, -3.657], [-4.984, -2.878, -3.657], [0.0, 5.755, -3.657], [0.0, 2.878, -3.064], [-2.492, -1.439, -3.064], [-4.984, 2.878, -3.064], [-6.72, 0.128, -2.24], [-1.736, 2.75, -2.24], [-6.498, -2.878, -2.24], [-1.736, 0.128, -2.24], [-4.228, -1.567, -2.24], [-1.513, 5.755, -2.24], [-4.228, 4.445, -2.24], [-6.72, 2.75, -2.24], [-4.005, 1.439, -2.24], [-4.984, 0.0, -1.417], [-7.476, -4.316, -1.417], [-2.492, 4.316, -1.417], [-2.492, 1.439, -0.823], [-4.984, 5.755, -0.823], [-7.476, 1.439, -0.823], [-0.757, 1.311, 0.0], [-5.741, -1.311, 0.0], [-0.979, 4.316, 0.0], [-3.249, 5.627, 0.0], [-0.757, 7.322, 0.0], [-3.471, 0.0, 0.0], [-5.741, 1.311, 0.0], [-3.249, 3.006, 0.0], [-5.963, 4.316, 0.0], [0.0, 2.878, 0.823], [-2.492, -1.439, 0.823], [-4.984, 2.878, 0.823], [-4.984, 0.0, 1.417], [-7.476, -4.316, 1.417], [-2.492, 4.316, 1.417], [-4.228, 1.567, 2.24], [-6.72, -0.128, 2.24], [-4.005, -1.439, 2.24], [-6.72, -2.75, 2.24], [-1.736, -0.128, 2.24], [-6.498, 2.878, 2.24], [-1.736, 5.884, 2.24], [-4.228, 4.188, 2.24], [-1.513, 2.878, 2.24], [-2.492, 1.439, 3.064], [-4.984, -2.878, 3.064], [0.0, 5.755, 3.064], [0.0, 2.878, 3.657], [-2.492, -1.439, 3.657], [-4.984, 2.878, 3.657], [-5.735, -1.562, 4.477], [-3.256, 0.129, 4.481], [-5.963, 1.436, 4.476], [-0.753, 7.07, 4.475], [-5.741, 4.449, 4.472], [-0.979, 1.43, 4.473], [-3.246, 2.75, 4.474], [-0.763, 4.448, 4.475], [-3.47, 5.75, 4.477], [-4.989, 0.003, 5.314], [-7.471, -4.316, 5.293], [-2.493, 4.312, 5.296], [-2.493, 1.432, 5.887], [-4.98, -2.871, 5.89], [-0.006, 5.757, 5.891], [-6.721, -2.976, 6.714], [-1.715, 2.987, 6.717], [-4.034, 4.304, 6.729], [-6.695, 2.992, 6.722], [-6.521, -0.006, 6.723], [-1.74, 5.663, 6.735], [-1.545, -0.021, 6.734], [-4.201, -1.328, 6.748], [-4.222, 1.338, 6.738], [-7.475, -1.438, 7.713], [-4.988, 2.873, 7.727], [-2.492, -1.436, 7.754], [-2.503, 4.318, 8.042], [-7.483, 4.308, 8.039], [-4.984, 0.011, 8.082], [-5.81, 4.228, 8.94], [-0.731, 1.488, 8.954], [-0.846, 4.191, 8.946], [-3.422, 2.94, 8.974], [-5.929, -1.363, 8.962], [-0.912, 7.246, 8.994], [-5.717, 1.508, 8.982], [-3.219, 5.805, 9.005], [-3.327, -0.119, 9.006], [-2.493, 1.435, 9.295], [-4.986, -2.841, 9.316], [-7.473, 1.414, 9.34], [-7.053, 4.126, 11.452], [-2.393, 4.244, 11.534], [-5.494, -2.812, 11.944], [-2.059, 1.84, 11.966], [-0.115, 5.128, 11.92], [-2.501, -1.359, 12.825], [-3.655, 5.042, 13.472], [-0.07, 7.18, 13.458], [-3.613, 0.742, 13.573], [-4.95, 2.872, 13.853], [-1.788, 4.052, 14.782], [-0.068, 0.682, 14.733], [-5.466, -0.416, 14.714], [-0.663, 5.979, 15.593], [-2.345, 0.71, 15.579], [-4.45, -2.448, 15.521], [-4.978, 2.865, 16.328], [-2.476, 2.854, 16.85], [-6.216, 5.017, 16.848], [-6.214, 0.696, 16.854], [-7.45, -1.471, 17.371], [-4.291, -0.277, 18.126], [-2.61, 5.004, 18.116], [-0.505, 8.163, 18.174], [-3.163, 1.657, 18.922], [-4.884, 5.027, 18.96], [-6.964, 1.816, 18.987]]}}, {"contact_face": "(0001)", "contact_strains_percent": [0.8, 0.8], "area_angstrom2": 64.5, "formula": "Ga54O81Rh9Se28", "electron_barrier_eV": 3.29, "hole_barrier_eV": 1.34, "interface_energy_J_per_m2": 1.59, "rough_electron_barriers_at_the_semiconductors_upper_and_lower_faces_from_the_field_in_its_middle_eV": [3.11, 3.47], "k_mesh": [4, 4, 1], "largest_force_eV_per_angstrom": 0.053, "relaxation_settled": true, "thickest_mixed_layer_angstrom": 0.0, "contact_atoms": 37, "contact_atoms_over_3.6_angstrom_from_the_semiconductors": 27, "structure_from_the_learned_potential": {"lattice_angstrom": [[0.0, 8.633, 0.0], [-7.476, -4.317, 0.0], [2.587, -1.312, 34.05]], "species": ["Se", "Rh", "Rh", "Rh", "Se", "Se", "Se", "Se", "Se", "Se", "Ga", "Ga", "Ga", "O", "O", "O", "O", "O", "O", "O", "O", "O", "Ga", "Ga", "Ga", "Ga", "Ga", "Ga", "O", "O", "O", "O", "O", "O", "O", "O", "O", "Ga", "Ga", "Ga", "Ga", "Ga", "Ga", "O", "O", "O", "O", "O", "O", "O", "O", "O", "Ga", "Ga", "Ga", "Ga", "Ga", "Ga", "O", "O", "O", "O", "O", "O", "O", "O", "O", "Ga", "Ga", "Ga", "Ga", "Ga", "Ga", "O", "O", "O", "O", "O", "O", "O", "O", "O", "Ga", "Ga", "Ga", "Ga", "Ga", "Ga", "O", "O", "O", "O", "O", "O", "O", "O", "O", "Ga", "Ga", "Ga", "Ga", "Ga", "Ga", "O", "O", "O", "O", "O", "O", "O", "O", "O", "Ga", "Ga", "Ga", "Ga", "Ga", "Ga", "O", "O", "O", "O", "O", "O", "O", "O", "O", "Ga", "Ga", "Ga", "Ga", "Ga", "Ga", "O", "O", "O", "O", "O", "O", "O", "O", "O", "Ga", "Ga", "Ga", "Se", "Se", "Se", "Se", "Se", "Se", "Rh", "Rh", "Rh", "Se", "Se", "Se", "Se", "Se", "Se", "Se", "Se", "Rh", "Rh", "Rh", "Se", "Se", "Se", "Se", "Se", "Se", "Se"], "cartesian_positions_angstrom": [[-2.516, 1.315, -14.271], [-1.339, 7.707, -13.924], [-1.253, 3.52, -13.893], [-5.009, 1.362, -13.814], [-7.51, 1.354, -13.187], [-4.919, -0.502, -12.21], [-2.767, -1.39, -11.983], [-4.801, 3.064, -11.965], [-2.601, 3.983, -11.852], [-0.964, 2.268, -11.716], [-4.972, 2.851, -9.365], [-2.484, -1.412, -9.324], [-0.001, 2.891, -9.308], [-5.715, -1.499, -9.002], [-0.725, 7.142, -8.982], [-5.795, 4.412, -8.973], [-3.411, 5.711, -8.986], [-5.918, 1.378, -8.963], [-0.837, 4.441, -8.97], [-3.216, 2.825, -8.947], [-3.32, 0.131, -8.947], [-0.921, 1.387, -8.923], [-4.986, -0.004, -8.083], [-7.456, 4.308, -8.08], [-2.496, 4.328, -8.065], [-4.981, 5.75, -7.762], [0.002, 5.76, -7.749], [-2.491, 1.441, -7.715], [-6.521, 0.009, -6.728], [-4.23, -1.34, -6.73], [-6.721, 2.977, -6.719], [-1.707, 5.643, -6.719], [-4.022, 4.338, -6.715], [-6.686, -2.994, -6.722], [-4.206, 1.324, -6.706], [-1.531, 0.01, -6.706], [-1.732, 2.983, -6.705], [0.008, 2.874, -5.892], [-2.496, -1.44, -5.895], [-4.984, 2.884, -5.897], [-4.985, 0.005, -5.316], [-7.48, -4.32, -5.314], [-2.488, 4.316, -5.308], [-3.257, -0.135, -4.462], [-0.747, 1.564, -4.461], [-3.472, 2.886, -4.46], [-5.747, 4.183, -4.464], [-3.241, 5.882, -4.464], [-5.962, -1.43, -4.465], [-0.76, 4.183, -4.46], [-5.735, 1.566, -4.462], [-0.98, 7.2, -4.459], [-2.492, 1.439, -3.657], [-4.984, -2.878, -3.657], [0.0, 5.755, -3.657], [0.0, 2.878, -3.064], [-2.492, -1.439, -3.064], [-4.984, 2.878, -3.064], [-6.72, 0.128, -2.24], [-1.736, 2.75, -2.24], [-6.498, -2.878, -2.24], [-1.736, 0.128, -2.24], [-4.228, -1.567, -2.24], [-1.513, 5.755, -2.24], [-4.228, 4.445, -2.24], [-6.72, 2.75, -2.24], [-4.005, 1.439, -2.24], [-4.984, 0.0, -1.417], [-7.476, -4.316, -1.417], [-2.492, 4.316, -1.417], [-2.492, 1.439, -0.823], [-4.984, 5.755, -0.823], [-7.476, 1.439, -0.823], [-0.757, 1.311, 0.0], [-5.741, -1.311, 0.0], [-0.979, 4.316, 0.0], [-3.249, 5.627, 0.0], [-0.757, 7.322, 0.0], [-3.471, 0.0, 0.0], [-5.741, 1.311, 0.0], [-3.249, 3.006, 0.0], [-5.963, 4.316, 0.0], [0.0, 2.878, 0.823], [-2.492, -1.439, 0.823], [-4.984, 2.878, 0.823], [-4.984, 0.0, 1.417], [-7.476, -4.316, 1.417], [-2.492, 4.316, 1.417], [-4.228, 1.567, 2.24], [-6.72, -0.128, 2.24], [-4.005, -1.439, 2.24], [-6.72, -2.75, 2.24], [-1.736, -0.128, 2.24], [-6.498, 2.878, 2.24], [-1.736, 5.884, 2.24], [-4.228, 4.188, 2.24], [-1.513, 2.878, 2.24], [-2.492, 1.439, 3.064], [-4.984, -2.878, 3.064], [0.0, 5.755, 3.064], [0.0, 2.878, 3.657], [-2.492, -1.439, 3.657], [-4.984, 2.878, 3.657], [-5.733, -1.565, 4.463], [-3.255, 0.134, 4.463], [-5.964, 1.431, 4.461], [-0.752, 7.065, 4.462], [-5.743, 4.45, 4.46], [-0.983, 1.434, 4.461], [-3.242, 2.751, 4.468], [-0.762, 4.45, 4.468], [-3.472, 5.75, 4.467], [-4.985, 0.001, 5.31], [-7.476, -4.317, 5.299], [-2.494, 4.317, 5.318], [-2.495, 1.443, 5.897], [-4.983, -2.882, 5.899], [-0.001, 5.756, 5.897], [-6.725, -2.977, 6.699], [-6.693, 2.992, 6.704], [-4.202, -1.321, 6.717], [-1.539, -0.016, 6.703], [-4.025, 4.302, 6.727], [-6.52, -0.014, 6.716], [-1.74, 5.648, 6.726], [-1.712, 2.999, 6.723], [-4.226, 1.337, 6.724], [-7.474, -1.434, 7.718], [-2.497, -1.437, 7.719], [-4.981, 2.874, 7.752], [-0.002, 8.632, 8.05], [-4.98, -0.002, 8.081], [-2.496, 4.313, 8.095], [-3.256, 5.815, 8.973], [-0.936, 7.242, 8.93], [-0.736, 1.501, 8.937], [-5.911, -1.396, 8.949], [-5.828, 4.188, 8.949], [-5.709, 1.489, 8.969], [-3.315, -0.112, 8.977], [-3.424, 2.939, 8.998], [-0.825, 4.212, 8.992], [-2.497, 1.446, 9.377], [-5.012, 5.728, 9.403], [-7.457, 1.452, 9.376], [-2.353, 6.935, 11.464], [-7.402, -1.502, 11.504], [-1.889, 1.311, 11.91], [-0.128, 6.284, 11.91], [-5.546, -3.058, 11.945], [-4.874, 0.128, 12.797], [-3.739, -2.04, 13.424], [-7.362, 0.008, 13.434], [-3.605, 2.122, 13.531], [-2.434, 4.322, 13.796], [-1.896, -0.983, 14.715], [-7.288, -2.102, 14.754], [-5.535, 3.157, 14.662], [-2.973, 0.992, 15.552], [-5.051, -2.13, 15.55], [-6.755, 1.258, 15.489], [-2.438, 4.353, 16.292], [-1.186, 6.492, 16.823], [-1.197, 2.184, 16.822], [-4.914, 4.354, 16.822], [-7.415, 4.342, 17.32], [-6.861, -0.968, 18.107], [-4.801, 2.214, 18.125], [-3.06, -1.173, 18.198], [-0.508, 5.311, 18.897], [-2.55, 2.189, 18.924], [-4.244, 5.513, 18.977]]}, "structure_relaxed_in_r2scan": {"lattice_angstrom": [[0.0, 8.633, 0.0], [-7.476, -4.317, 0.0], [2.629, -1.382, 34.066]], "species": ["Se", "Rh", "Rh", "Rh", "Se", "Se", "Se", "Se", "Se", "Se", "Ga", "Ga", "Ga", "O", "O", "O", "O", "O", "O", "O", "O", "O", "Ga", "Ga", "Ga", "Ga", "Ga", "Ga", "O", "O", "O", "O", "O", "O", "O", "O", "O", "Ga", "Ga", "Ga", "Ga", "Ga", "Ga", "O", "O", "O", "O", "O", "O", "O", "O", "O", "Ga", "Ga", "Ga", "Ga", "Ga", "Ga", "O", "O", "O", "O", "O", "O", "O", "O", "O", "Ga", "Ga", "Ga", "Ga", "Ga", "Ga", "O", "O", "O", "O", "O", "O", "O", "O", "O", "Ga", "Ga", "Ga", "Ga", "Ga", "Ga", "O", "O", "O", "O", "O", "O", "O", "O", "O", "Ga", "Ga", "Ga", "Ga", "Ga", "Ga", "O", "O", "O", "O", "O", "O", "O", "O", "O", "Ga", "Ga", "Ga", "Ga", "Ga", "Ga", "O", "O", "O", "O", "O", "O", "O", "O", "O", "Ga", "Ga", "Ga", "Ga", "Ga", "Ga", "O", "O", "O", "O", "O", "O", "O", "O", "O", "Ga", "Ga", "Ga", "Se", "Se", "Se", "Se", "Se", "Se", "Rh", "Rh", "Rh", "Se", "Se", "Se", "Se", "Se", "Se", "Se", "Se", "Rh", "Rh", "Rh", "Se", "Se", "Se", "Se", "Se", "Se", "Se"], "cartesian_positions_angstrom": [[-2.571, 1.385, -14.352], [-1.41, 7.786, -14.012], [-1.309, 3.566, -13.95], [-5.044, 1.418, -13.874], [-7.575, 1.408, -13.249], [-4.882, -0.419, -12.253], [-2.718, -1.134, -12.0], [-4.816, 3.065, -11.975], [-2.639, 3.999, -11.882], [-0.969, 2.356, -11.754], [-4.979, 2.849, -9.312], [-2.485, -1.439, -9.089], [0.008, 2.896, -9.21], [-5.702, -1.502, -8.994], [-0.71, 7.141, -8.992], [-5.8, 4.414, -8.98], [-3.422, 5.682, -8.992], [-5.92, 1.366, -8.976], [-0.842, 4.444, -8.971], [-3.216, 2.816, -8.961], [-3.32, 0.13, -8.97], [-0.922, 1.384, -8.946], [-4.985, -0.002, -8.076], [-7.454, 4.311, -8.075], [-2.497, 4.31, -8.057], [-4.982, 5.74, -7.745], [0.009, 5.757, -7.737], [-2.493, 1.442, -7.714], [-6.523, 0.002, -6.737], [-4.212, -1.347, -6.749], [-6.717, 2.977, -6.727], [-1.713, 5.656, -6.742], [-4.024, 4.33, -6.72], [-6.69, -2.993, -6.734], [-4.208, 1.322, -6.721], [-1.542, -0.0, -6.737], [-1.728, 2.98, -6.719], [0.006, 2.873, -5.879], [-2.493, -1.441, -5.867], [-4.984, 2.879, -5.887], [-4.985, 0.005, -5.312], [-7.474, -4.321, -5.311], [-2.493, 4.313, -5.302], [-3.257, -0.133, -4.474], [-0.75, 1.56, -4.476], [-3.471, 2.882, -4.471], [-5.746, 4.185, -4.473], [-3.242, 5.88, -4.472], [-5.959, -1.431, -4.477], [-0.762, 4.186, -4.474], [-5.737, 1.564, -4.473], [-0.979, 7.202, -4.47], [-2.492, 1.439, -3.657], [-4.984, -2.878, -3.657], [0.0, 5.755, -3.657], [0.0, 2.878, -3.064], [-2.492, -1.439, -3.064], [-4.984, 2.878, -3.064], [-6.72, 0.128, -2.24], [-1.736, 2.75, -2.24], [-6.498, -2.878, -2.24], [-1.736, 0.128, -2.24], [-4.228, -1.567, -2.24], [-1.513, 5.755, -2.24], [-4.228, 4.445, -2.24], [-6.72, 2.75, -2.24], [-4.005, 1.439, -2.24], [-4.984, 0.0, -1.417], [-7.476, -4.316, -1.417], [-2.492, 4.316, -1.417], [-2.492, 1.439, -0.823], [-4.984, 5.755, -0.823], [-7.476, 1.439, -0.823], [-0.757, 1.311, 0.0], [-5.741, -1.311, 0.0], [-0.979, 4.316, 0.0], [-3.249, 5.627, 0.0], [-0.757, 7.322, 0.0], [-3.471, 0.0, 0.0], [-5.741, 1.311, 0.0], [-3.249, 3.006, 0.0], [-5.963, 4.316, 0.0], [0.0, 2.878, 0.823], [-2.492, -1.439, 0.823], [-4.984, 2.878, 0.823], [-4.984, 0.0, 1.417], [-7.476, -4.316, 1.417], [-2.492, 4.316, 1.417], [-4.228, 1.567, 2.24], [-6.72, -0.128, 2.24], [-4.005, -1.439, 2.24], [-6.72, -2.75, 2.24], [-1.736, -0.128, 2.24], [-6.498, 2.878, 2.24], [-1.736, 5.884, 2.24], [-4.228, 4.188, 2.24], [-1.513, 2.878, 2.24], [-2.492, 1.439, 3.064], [-4.984, -2.878, 3.064], [0.0, 5.755, 3.064], [0.0, 2.878, 3.657], [-2.492, -1.439, 3.657], [-4.984, 2.878, 3.657], [-5.736, -1.564, 4.482], [-3.253, 0.132, 4.479], [-5.963, 1.433, 4.477], [-0.754, 7.066, 4.479], [-5.74, 4.448, 4.477], [-0.981, 1.436, 4.475], [-3.245, 2.754, 4.483], [-0.762, 4.448, 4.483], [-3.469, 5.752, 4.483], [-4.984, 0.003, 5.301], [-7.474, -4.316, 5.289], [-2.493, 4.318, 5.307], [-2.492, 1.445, 5.882], [-4.982, -2.88, 5.89], [0.001, 5.754, 5.883], [-6.72, -2.978, 6.711], [-6.696, 2.984, 6.717], [-4.202, -1.327, 6.735], [-1.542, -0.01, 6.718], [-4.024, 4.31, 6.743], [-6.524, -0.013, 6.731], [-1.733, 5.646, 6.747], [-1.71, 2.996, 6.737], [-4.217, 1.333, 6.737], [-7.47, -1.44, 7.703], [-2.494, -1.435, 7.698], [-4.98, 2.873, 7.735], [0.001, 8.632, 8.036], [-4.977, -0.01, 8.07], [-2.491, 4.31, 8.078], [-3.248, 5.807, 9.001], [-0.939, 7.246, 8.931], [-0.73, 1.494, 8.949], [-5.914, -1.395, 8.956], [-5.832, 4.178, 8.944], [-5.688, 1.484, 8.977], [-3.318, -0.127, 8.987], [-3.423, 2.945, 8.99], [-0.828, 4.207, 9.0], [-2.502, 1.442, 9.287], [-5.021, 5.722, 9.37], [-7.446, 1.452, 9.273], [-2.358, 6.886, 11.388], [-7.449, -1.509, 11.45], [-1.893, 1.354, 11.907], [-0.15, 6.283, 11.888], [-5.564, -3.088, 11.9], [-4.872, 0.098, 12.749], [-3.725, -2.067, 13.357], [-7.379, -0.016, 13.398], [-3.614, 2.116, 13.512], [-2.432, 4.328, 13.768], [-1.894, -0.993, 14.669], [-7.299, -2.132, 14.704], [-5.547, 3.132, 14.644], [-3.014, 0.987, 15.522], [-5.059, -2.134, 15.502], [-6.779, 1.229, 15.468], [-2.453, 4.342, 16.257], [-1.201, 6.488, 16.788], [-1.215, 2.171, 16.769], [-4.923, 4.345, 16.768], [-7.437, 4.338, 17.263], [-6.894, -0.982, 18.069], [-4.813, 2.203, 18.05], [-3.079, -1.174, 18.141], [-0.546, 5.298, 18.875], [-2.569, 2.177, 18.887], [-4.268, 5.505, 18.909]]}}], "notes_on_the_results": {"notes": ["at hole barriers under 0.80 eV the Fermi level is inside r²SCAN's own valence band, whose holes may hold the barrier up", "the search could add or remove atoms at the chemical potentials given, as if from a reservoir, and the interface energy includes what that gained; had the two crystals been their only source, with pure elements left over, the same cells would give 1.57 J/m², or less if those elements reacted in turn"]}, "run_times": ["structure search with the learned potential PET-MAD, 4 runs (172 to 190 atoms): 786 to 1,164 s each on 16 vCPUs (AMD EPYC).", "r²SCAN relaxation in our DFT code, 4 runs (172 to 190 atoms): 140 to 303 s each on 16 vCPUs (AMD EPYC).", "r²SCAN single point in our DFT code (188 atoms): 1,319 s on 16 vCPUs (Intel Xeon).", "r²SCAN single point in our DFT code, 3 runs (172 to 190 atoms): 273 to 324 s each on 16 vCPUs (Intel Xeon)."]}